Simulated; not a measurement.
{"formula": "La4SbAs2S", "space_group": "Imma", "property": "orbital make-up of the electronic states", "method": {"name": "r²SCAN+rVV10, with Löwdin's projections of the states", "program": "our DFT code", "known_error": "In our tests on 61 crystals, our DFT code and VASP agreed within 0.05 eV on a centre and 1 point on a share nine times in ten, but another choice of orbitals often changes a share by 10 to 60% of itself, and typically moves a centre by 0.1 eV, or by 0.3 for an early metal's d and 0.7 for a metal's p."}, "notes": ["Our DFT code projects the states on free atoms' orbitals, made orthogonal by Löwdin's method, and our own script averages over energy, so counts and shares are approximate.", "A shell's centre is the mean energy of the middle 80% of its filled states, over all its element's atoms, and its marks are the means around their 10% and 90% points. Its count includes its share of the bonds, so a formally empty shell has one too.", "Energies are from the Fermi level, and states are counted down to −12 eV, or −17 for La 5d, Sb 5s, Sb 5p, As 4s, As 4p and S 3p. A shell may have gaps between its marks, so its centre is a mean and needn't be a level. Weight in a distant band can pull a mark far out, and the centre too.", "Densities of states are of both spins, and are converged to about 5%, except beside narrow peaks and in dips. Those at the Fermi level are averaged over about 0.1 eV, so beside a steep edge they take in its tail.", "The rest of the states lies in shells that aren't named, such as most elements' outer s, or in no orbital, as between the atoms. Most metals' empty p shells aren't projected on, so their neighbours' counts and shares take in part of that weight.", "The d shell of La is wide enough to take in part of the neighbours' states, so its weight in the filled states and at the Fermi level can be too high.", "The f shell of La is empty in the free atom, so its count is mixed in from other states, and its weight in the filled states and at the Fermi level depends much on the projection.", "These states are calculated without spin–orbit coupling, which would split Sb 5p."], "values": {"filled_shells": {"La 5d": {"electrons_per_atom": 2.0, "centre_eV": null, "lower_mark_eV": null, "upper_mark_eV": -1.0}, "La 4f": {"electrons_per_atom": 0.2, "centre_eV": -2.09, "lower_mark_eV": -4.8, "upper_mark_eV": -0.6}, "Sb 5s": {"electrons_per_atom": 1.4, "centre_eV": -9.03, "lower_mark_eV": -9.1, "upper_mark_eV": -8.6}, "Sb 5p": {"electrons_per_atom": 3.7, "centre_eV": -2.2, "lower_mark_eV": -3.3, "upper_mark_eV": -1.4}, "As 4s": {"electrons_per_atom": 1.5, "centre_eV": -10.41, "lower_mark_eV": -10.6, "upper_mark_eV": -10.1}, "As 4p": {"electrons_per_atom": 3.8, "centre_eV": -2.44, "lower_mark_eV": -3.3, "upper_mark_eV": -1.7}, "S 3p": {"electrons_per_atom": 4.7, "centre_eV": -4.11, "lower_mark_eV": -4.4, "upper_mark_eV": -3.1}}, "states_at_the_fermi_level_per_eV_per_atom": 0.29, "mean_states_per_eV_per_atom_in_ranges_from_the_fermi_level": {"−1.5 to 0 eV": 0.16, "−0.3 to 0 eV": 0.23, "0 to 0.3 eV": 0.38, "0 to 1.5 eV": 0.68}, "shares_at_the_fermi_level_percent": {"La 5d": 74, "La 4f": 11, "As 4p": 5, "Sb 5p": 4, "S 3p": 2, "the rest": 4}, "states_at_the_fermi_level_per_eV_per_atom_of_its_element": {"La 5d": 0.43, "La 4f": 0.064, "Sb 5s": 0.001, "Sb 5p": 0.095, "As 4s": 0.001, "As 4p": 0.064, "S 3p": 0.039}}, "structure": {"cell": {"a": 8.751, "b": 8.791, "c": 12.388}, "sites": [["La", "8h", 0, 0.0101, 0.7498], ["La", "8i", 0.2488, 0.25, 0.9949], ["Sb", "4c", 0.25, 0.25, 0.25], ["As", "4a", 0, 0, 0], ["As", "4d", 0.25, 0.25, 0.75], ["S", "4b", 0, 0, 0.5]], "relaxed_in": "r²SCAN+rVV10", "starting_structure": "a calculated one from the Alexandria database"}, "ground_state": {"method": "r²SCAN+rVV10", "program": "our DFT code", "energy_above_hull_meV_per_atom": 34, "magnetic_order": "none"}, "notes_on_the_results": {"notes": ["Part of La 5d lies far down, among the s bands, which pull its lower mark down to −8.2 eV, and can pull its centre too, which comes out at −2.91 eV, so neither is given as a value.", "Within 1.5 eV of the Fermi level the density of states, per eV and atom and averaged over about 0.1 eV, is highest (1.42) at the upper end of that range. Within 1.5 eV of the Fermi level it is lowest (0.027) at −0.90 eV."]}, "run_times": {"this_property": ["Our DFT code, r²SCAN+rVV10 single point with density of states (16 atoms, 5×5×5 k-mesh, 9×9×9 k-mesh for the density of states): 70 s on 16 vCPUs (AMD EPYC)."]}}